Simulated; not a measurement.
{"formula": "YbAu2", "space_group": "I4/mmm", "property": "electric field gradients and quadrupole couplings", "method": {"name": "r²SCAN", "program": "dft", "known_error": "These runs use the DFT code's usual PAW data, as the ground state did."}, "notes": ["The gradients are for atoms at rest. Vzz is the tensor's principal value of largest size. A coupling is the size of eQVzz/h, for the isotope's tabulated quadrupole moment Q (Stone, IAEA, INDC(NDS)-0833, 2021).", "Spin–orbit coupling is left out, which can move the gradients at and beside Yb and Au. In our tests it moved some heavy elements' by next to nothing, and Bi's in Bi₂Se₃ by over half.", "The gradients are those of the magnetic state, whose order, uneven filling of the orbitals or slight distortion can give a site a gradient or an asymmetry that the structure's symmetry forbids. Where it makes a site's atoms differ, the largest is given. An NQR line leaves out the hyperfine field of that order, which would split it.", "The remaining notes are on the crystal's structure and ground state.", "r²SCAN binds trivalent Yb too weakly, by about 0.6 eV for each Yb atom beyond its usual error, and divalent YbCl₂ by 0.4, in our tests against measurement. It also puts Yb's filled 4f levels too high, which narrows the gap of a compound of divalent Yb or closes it."], "caution": "Some of these results are doubtful; see the notes after them.", "structure": {"cell": {"a": 3.718, "c": 9.036}, "sites": [["Yb", "2a", 0, 0, 0], ["Au", "4e", 0, 0, 0.3342]], "relaxed_in": "r²SCAN", "starting_structure": "a measured one from the Crystallography Open Database"}, "values": {"sites": {"Yb": {"Vzz_1e21_V_per_m2": null}, "Au": {"Vzz_1e21_V_per_m2": -9.77, "asymmetry": 0.01, "Vzz_axis": "along c (along its bonds to Au and Yb)", "isotope": "197Au", "quadrupole_coupling_size_MHz": 129, "highest_NQR_line_MHz": 64.6}}}, "ground_state": {"method": "r²SCAN", "program": "dft", "energy_above_hull_meV_per_atom": 0, "magnetic_order": "antiferromagnetic"}, "notes_on_the_results": {"notes": ["In 10²¹ V/m², Vzz comes out as +1.23 (asymmetry 0.92) at Yb. That isn't given as a value, since the f shell may be partly filled, and this calculation can't be relied on for which of its orbitals are filled.", "By Löwdin's projections in the DFT code, Au's d orbitals hold 9.67 electrons, and dxy + dx²−y² − (dxz + dyz)/2 − dz² is +0.01, with z along the axis of Vzz. These counts move charge from anions to cations, so they compare only between sites with like neighbours, and to about 0.03 electron. A positive imbalance makes Vzz more positive, but uneven p orbitals, which aren't counted, often outweigh it.", "The gradient at Au is less sure than the known error says. Those of linear gold(I) were 11 to 38% too small, and those of square-planar gold(III) up to 1.9 mm/s off, most of all where the measured one is near zero.", "Where the asymmetry is near 1, Vzz's sign and axis say little.", "The remaining notes are on the crystal's structure and ground state.", "Its volume ends 7% larger than in the measured structure from which it began, which is beyond the usual error.", "DFT often gives a metal weak moments that the real one lacks, so this one's may not be real.", "Spin–orbit coupling takes the ground state's largest spin moment from 0.35 to 0.24 μB."]}, "run_times": {"this_property": ["r²SCAN single point with electric field gradients (6 atoms, 3,240 k-points, spin-polarised): 2.9 min on 16 vCPUs (Intel Xeon).", "r²SCAN single point with electric field gradients on a coarser k-mesh as a check (6 atoms, 1,701 k-points, spin-polarised): 2.4 min on 16 vCPUs (Intel Xeon).", "r²SCAN single point (6 atoms, 2,048 k-points, spin-polarised): 2.0 min on 16 vCPUs (AMD EPYC).", "Together these used 1.9 vCPU-hours."]}}